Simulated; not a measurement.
{"formula": "Cs3Ag(PO4)2", "space_group": "C2/m", "property": "spin–orbit splittings at the band edges", "method": {"name": "r²SCAN with spin–orbit coupling", "program": "dft", "known_error": "In our tests on 11 semiconductors with no atom heavier than tellurium, r²SCAN's split-off energies were typically 5% under the measured ones (in Carrier and Wei, arXiv:cond-mat/0403409), while its gaps are usually too narrow, and its spin splittings have had only one test against measurement (Sakano et al., arXiv:1205.3005)."}, "notes": ["The bands, and so the gap, were made self-consistent with spin–orbit coupling, with no atom moved.", "The crystal has an inversion, which with time reversal keeps every level twofold, so no band's spins are split.", "Coordinates of k are in the reciprocal axes of the conventional cell.", "The remaining notes are on the crystal's structure and ground state.", "In our tests on oxides and fluorides of Cu or Ag that is beyond divalent, the gap in r²SCAN was typically 45 to 65% narrower than HSE06's, which may itself be too wide."], "structure": {"cell": {"a": 12.771, "b": 5.206, "c": 8.399, "beta": 97.21}, "sites": [["Cs", "2a", 0, 0, 0], ["Cs", "4i", 0.2887, 0, 0.7382], ["Ag", "2c", 0, 0, 0.5], ["P", "4i", 0.4135, 0, 0.2907], ["O", "4i", 0.326, 0, 0.395], ["O", "4i", 0.3785, 0, 0.1107], ["O", "8j", 0.0113, 0.2583, 0.6783]], "relaxed_in": "r²SCAN", "starting_structure": "a guess, made by putting other elements into another crystal's structure, and relaxing or resizing it with learned potentials"}, "values": {"r²SCAN_gap_without_the_coupling_eV": 1.08, "r²SCAN_gap_with_the_coupling_eV": 1.07, "valence_top_at": "zone-boundary point k = (1, 0, −0.5)", "conduction_bottom_at": "near k = (0, 0.51, 0.01)", "valence_spin_splitting_meV": 0, "valence_spin_splitting_coefficient_α_eV_Å": 0, "conduction_spin_splitting_meV": 0, "conduction_spin_splitting_coefficient_α_eV_Å": 0}, "ground_state": {"method": "r²SCAN", "program": "dft", "energy_above_hull_meV_per_atom": 0, "magnetic_order": "none"}, "notes_on_the_results": {"notes": ["Without the coupling, neither edge is a threefold level that lies clear of the other bands, so no split-off energy is given."]}, "run_times": {"this_property": ["r²SCAN+SOC single point with band energies (14 atoms, 36 k-points, with a search for the band edges over many further k-points): 21 s on 16 vCPUs (Intel Xeon)."]}}